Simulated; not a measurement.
{"formula": "CeYCl5", "space_group": "P2_1/m", "property": "band gap", "method": {"name": "HSE06, without phonons or spin–orbit coupling", "program": "dft", "known_error": "We have no test on such magnets, and in our tests on 44 magnetic insulators of 3d metals HSE06 missed the measured gap by 0.7 eV on average."}, "notes": ["The least direct gap is taken within one spin.", "HSE06's band edges were sought on its k-mesh, at points where the ground state's bands lie at or near their edges, and where its own levels pointed to a narrower gap. So a place that symmetry doesn't fix is usually taken from those bands, and is only rough.", "Coordinates of k are in the reciprocal axes of the conventional cell.", "The remaining notes are on the crystal's structure and ground state.", "r²SCAN+U can choose the wrong magnetic order, or give one to a crystal that really has none."], "caution": "The crystal's structure or ground state is in some doubt; see the notes after the results.", "values": {"band_gap_eV": 0.96, "gap_type": "between opposite spins", "valence_top_at": "near k = (0.01, 0.3, 0.49)", "conduction_bottom_at": "Γ", "least_direct_gap_eV": 1.42, "least_direct_gap_at": "zone-boundary point k = (0.5, 0, −0.5)", "sizes_of_the_largest_moments_within_atomic_spheres_μB": {"Ce": 1.16, "Y": 0.16}}, "structure": {"cell": {"a": 7.288, "b": 4.018, "c": 12.577, "beta": 91.14}, "sites": [["Ce", "2e", 0.0616, 0.25, 0.3331], ["Y", "2e", 0.5754, 0.25, 0.8457], ["Cl", "2e", 0.1569, 0.25, 0.5675], ["Cl", "2e", 0.32, 0.25, 0.0141], ["Cl", "2e", 0.6582, 0.25, 0.219], ["Cl", "2e", 0.6517, 0.25, 0.6342], ["Cl", "2e", 0.9486, 0.25, 0.8331]], "relaxed_in": "r²SCAN+U (U = 1 eV on Ce)", "starting_structure": "a calculated one from the Alexandria database"}, "ground_state": {"method": "r²SCAN+U", "program": "dft", "energy_above_hull_meV_per_atom": 2, "band_gap_eV": 0.47, "magnetic_order": "ferromagnetic", "kind_of_order_is_decided_in_this_method": false}, "notes_on_the_results": {"notes": ["The valence top is in the majority spin, and the conduction bottom in the other.", "The remaining notes are on the crystal's structure and ground state.", "The magnetic order is undecided, since the lowest states are too close to rank with confidence.", "An order of the f orbitals shifts atoms by up to 0.02 Å, which is averaged out in the structure that is given."]}, "run_times": {"this_property": ["HSE06 single point with band energies, 2 runs (14 atoms, 30 k-points, bands at 7 k-points, spin-polarised): 14 to 38 min each on 16 vCPUs (Intel Xeon).", "PBEsol+U single point, 3 runs (14 atoms, 6 k-points, spin-polarised): 31 s to 2.4 min each on 4 vCPUs (Intel Xeon), summing to 3.7 min.", "PBEsol+U search for the lowest filling of the orbitals (14 atoms, 6 k-points, spin-polarised, light settings): 50 s on 4 vCPUs (Intel Xeon).", "Together these used 14 vCPU-hours."]}}